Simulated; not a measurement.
{"formula": "MoRu6Ga5", "space_group": "Immm", "property": "electric field gradients and quadrupole couplings", "method": {"name": "r²SCAN", "program": "dft", "known_error": "In our tests on 74 crystals, 83 quadrupole couplings of various elements lay typically 10% from the measured ones, and within 25% four times in five, though small ones can be far off."}, "notes": ["The gradients are for atoms at rest. Vzz is the tensor's principal value of largest size. A coupling is the size of eQVzz/h, for the isotope's tabulated quadrupole moment Q (Stone, IAEA, INDC(NDS)-0833, 2021). A site's number counts its element's sites in the structure's order."], "caution": "Some of these results are doubtful; see the notes after them.", "structure": {"cell": {"a": 4.272, "b": 6.019, "c": 12.767}, "sites": [["Mo", "2a", 0, 0, 0], ["Ru", "4h", 0, 0.2448, 0.5], ["Ru", "8l", 0, 0.2527, 0.1675], ["Ga", "2d", 0.5, 0, 0.5], ["Ga", "4i", 0, 0, 0.3313], ["Ga", "4j", 0.5, 0, 0.1621]], "relaxed_in": "r²SCAN", "starting_structure": "a calculated one from the Alexandria database"}, "values": {"sites": {"Mo": {"Vzz_1e21_V_per_m2": -0.19, "asymmetry": 0.71, "isotope": "95Mo", "quadrupole_coupling_size_MHz": 0.101, "highest_NQR_line_MHz": 0.028}, "Ru1": {"Vzz_1e21_V_per_m2": 2.68, "asymmetry": 0.35, "isotope": "101Ru", "quadrupole_coupling_size_MHz": 29.8, "highest_NQR_line_MHz": 8.74}, "Ru2": {"Vzz_1e21_V_per_m2": 2.44, "asymmetry": 0.02, "isotope": "101Ru", "quadrupole_coupling_size_MHz": 27.1, "highest_NQR_line_MHz": 8.14}, "Ga1": {"Vzz_1e21_V_per_m2": -1.59, "asymmetry": 0.54, "Vzz_axis": "along b", "isotope": "69Ga", "quadrupole_coupling_size_MHz": 6.56, "highest_NQR_line_MHz": 3.43}, "Ga2": {"Vzz_1e21_V_per_m2": 0.09, "asymmetry": 0.08, "Vzz_axis": "along a", "isotope": "69Ga", "quadrupole_coupling_size_MHz": 0.392, "highest_NQR_line_MHz": 0.196}, "Ga3": {"Vzz_1e21_V_per_m2": 0.82, "asymmetry": 0.35, "Vzz_axis": "along b", "isotope": "69Ga", "quadrupole_coupling_size_MHz": 3.38, "highest_NQR_line_MHz": 1.73}}}, "ground_state": {"method": "r²SCAN", "program": "dft", "energy_above_hull_meV_per_atom": 0, "magnetic_order": "none"}, "notes_on_the_results": {"notes": ["At Ga2, a coarser mesh of k-points changes the gradient by 15%.", "By Löwdin's projections, Ga1's p orbital along the axis of Vzz holds 0.81 electrons, and the two across it 0.72 each on average; Ga2's p orbital along the axis of Vzz holds 0.73 electrons, and the two across it 0.73 each on average; Ga3's p orbital along the axis of Vzz holds 0.72 electrons, and the two across it 0.76 each on average. These counts move charge from anions to cations, so they compare only between sites with like neighbours, and to about 0.03 electron. In our tests an imbalance of under 0.2 electron followed the gradient poorly.", "At Mo, Ru1 and Ru2, a coarser mesh of k-points may change the gradient by up to a quarter, or by 0.04 × 10²¹ V/m² where it is small."]}, "run_times": {"this_property": ["r²SCAN single point with electric field gradients (12 atoms, 1,125 k-points): 16 s on 16 vCPUs (AMD EPYC).", "r²SCAN single point with electric field gradients (12 atoms, 540 k-points): 31 s on 4 vCPUs (AMD EPYC).", "r²SCAN single point (12 atoms, 540 k-points): 46 s on 4 vCPUs (AMD EPYC).", "Together these used 9.4 vCPU-minutes."]}}